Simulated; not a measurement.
{"formula": "Y5Ni2Zn", "space_group": "I4/mcm", "property": "orbital make-up of the electronic states", "method": {"name": "r²SCAN, with Löwdin's projections of the states", "program": "our DFT code", "known_error": "In our tests on 61 crystals, our DFT code and VASP agreed within 0.05 eV on a centre and 1 point on a share nine times in ten, but another choice of orbitals often changes a share by 10 to 60% of itself, and typically moves a centre by 0.1 eV, or by 0.3 for an early metal's d and 0.7 for a metal's p."}, "notes": ["Our DFT code projects the states on free atoms' orbitals, made orthogonal by Löwdin's method, and our own script averages over energy, so counts and shares are approximate.", "A shell's centre is the mean energy of the middle 80% of its filled states, over all its element's atoms, and its marks are the means around their 10% and 90% points. Its count includes its share of the bonds, so a formally empty shell has one too.", "In our tests against measurement (in arXiv:1505.05245 and arXiv:2007.11150), r²SCAN put the d states of Zn and Cd 1.6 to 3.2 eV too high.", "Energies are from the Fermi level, and states are counted down to −12 eV, or −17 for Y 4d and Zn 3d. A shell may have gaps between its marks, so its centre is a mean and needn't be a level. Weight in a distant band can pull a mark far out, and the centre too.", "Densities of states are of both spins, and are converged to about 5%, except beside narrow peaks and in dips. Those at the Fermi level are averaged over about 0.1 eV, so beside a steep edge they take in its tail.", "The rest of the states lies in shells that aren't named, such as most elements' outer s, or in no orbital, as between the atoms. Most metals' empty p shells aren't projected on, so their neighbours' counts and shares take in part of that weight.", "The d shell of Y is wide enough to take in part of the neighbours' states, so its weight in the filled states and at the Fermi level can be too high."], "caution": "The crystal's structure or ground state is in some doubt; see the notes after the results.", "structure": {"cell": {"a": 7.652, "c": 12.96}, "sites": [["Y", "4c", 0, 0, 0], ["Y", "16l", 0.1615, 0.6615, 0.1382], ["Ni", "8h", 0.3749, 0.8749, 0], ["Zn", "4a", 0, 0, 0.25]], "relaxed_in": "r²SCAN", "starting_structure": "a calculated one from the Alexandria database"}, "values": {"filled_shells": {"Y 4d": {"electrons_per_atom": 2.2, "centre_eV": -1.55, "lower_mark_eV": -3.5, "upper_mark_eV": -0.2}, "Ni 3d": {"electrons_per_atom": 8.9, "centre_eV": -1.98, "lower_mark_eV": -2.5, "upper_mark_eV": -1.3}, "Zn 3d": {"electrons_per_atom": 9.9, "centre_eV": -7.05, "lower_mark_eV": -7.1, "upper_mark_eV": -7.0}}, "states_at_the_fermi_level_per_eV_per_atom": 0.94, "mean_states_per_eV_per_atom_in_ranges_from_the_fermi_level": {"−1.5 to 0 eV": 0.79, "−0.3 to 0 eV": 1.03, "0 to 0.3 eV": 1.02, "0 to 1.5 eV": 1.18}, "shares_at_the_fermi_level_percent": {"Y 4d": 73, "Ni 3d": 9, "the rest": 18}, "states_at_the_fermi_level_per_eV_per_atom_of_its_element": {"Y 4d": 1.1, "Ni 3d": 0.33, "Zn 3d": 0.013}}, "ground_state": {"method": "r²SCAN", "program": "our DFT code", "energy_above_hull_meV_per_atom": 26, "magnetic_order": "ferromagnetic", "kind_of_order_is_decided_in_this_method": false}, "notes_on_the_results": {"notes": ["Within 1.5 eV of the Fermi level the density of states, per eV and atom and averaged over about 0.1 eV, is highest (1.54) at +1.20 eV. Within 1.5 eV of the Fermi level it is lowest (0.54) at −1.05 eV.", "The remaining notes are on the crystal's structure and ground state.", "The magnetic order is undecided, since the lowest states are too close to rank with confidence. DFT often gives a metal weak moments that the real one lacks, so this one's may not be real."]}, "run_times": {"this_property": ["Our DFT code, r²SCAN single point with density of states (16 atoms, 6×6×6 k-mesh, 10×10×10 k-mesh for the density of states, spin-polarised): 2.2 min on 16 vCPUs (AMD EPYC)."]}}